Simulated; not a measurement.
{"formula": "HfCuGe", "space_group": "I4/mmm", "property": "Seebeck coefficient against doping and temperature", "of": {"carriers": "electrons"}, "method": {"name": "Boltzmann equation at a constant relaxation time, on r²SCAN's bands with spin–orbit coupling", "program": "The DFT code and BoltzTraP2 26.3.1", "known_error": "In our tests on six undoped semimetals at 300 K, it had the wrong sign in four, and missed the measured coefficients by 9 to 177 μV/K. In later tests with the DFT code on ScAs and WSi₂, whose bands overlap by over 1 eV, it had the right signs, and missed their small coefficients by up to 7 μV/K. Our only test on a doped crystal whose bands overlap by over 0.1 eV in r²SCAN was Cu₃SbSe₄, which is really a semiconductor, and there it missed measured coefficients by up to 340 μV/K."}, "notes": ["Each mass is that of one parabolic band with as many electrons and the same conductivity or Seebeck coefficient. Those are of the electrons alone, and count the undoped crystal's own among them.", "The values without an axis are for grains of all orientations side by side.", "While one sign of carrier conducts, the coefficient depends on how the relaxation time changes with energy, and not on its length. The second set of values has scattering in proportion to the density of states, which in doped crystals missed measurements by more, nearly always falling short, and sometimes had the wrong sign. Among undoped semimetals it had the measured sign in CoSi, NbP, NbAs, TaAs and ScAs, but on r²SCAN's bands not in Fe₂VAl.", "Doping only moves the Fermi level in the static crystal's bands, which is crude at 10²¹ per cm³. Phonon drag and polarons are left out, and whether the crystal can be so doped or so heated isn't calculated."], "caution": "Some of these results are doubtful; see the notes after them.", "values": {"net_doping_per_cm3": [1e+18, 1e+19, 1e+20, 1e+21], "seebeck_coefficient_microvolt_per_K": {"300 K": [0, 0, 0, 0], "600 K": [0, 0, 0, 0], "900 K": [1, 1, 1, 2]}, "seebeck_coefficient_with_scattering_by_density_of_states_microvolt_per_K": {"300 K": [-3, -3, -3, -1], "600 K": [-8, -7, -7, -3], "900 K": [-11, -11, -11, -6]}, "seebeck_coefficient_by_axis_microvolt_per_K": {"a": {"300 K": [-1, -1, -1, -1], "600 K": [-2, -2, -2, -2], "900 K": [-3, -3, -3, -2]}, "c": {"300 K": [3, 3, 3, 4], "600 K": [7, 7, 7, 8], "900 K": [13, 13, 13, 13]}}, "conductivity_over_relaxation_time_1e18_per_ohm_m_s": {"300 K": [380, 380, 380, 380], "600 K": [380, 380, 380, 380], "900 K": [380, 380, 380, 380]}, "conductivity_over_relaxation_time_by_axis_1e18_per_ohm_m_s": {"a": {"300 K": [420, 420, 420, 420], "600 K": [420, 420, 420, 420], "900 K": [420, 420, 420, 420]}, "c": {"300 K": [300, 300, 300, 290], "600 K": [300, 300, 300, 290], "900 K": [300, 300, 300, 290]}}, "undoped_seebeck_coefficient_microvolt_per_K": {"300 K": 0, "600 K": 0, "900 K": 1}, "undoped_seebeck_coefficient_with_scattering_by_density_of_states_microvolt_per_K": {"300 K": -3, "600 K": -8, "900 K": -11}, "undoped_seebeck_coefficient_by_axis_microvolt_per_K": {"a": {"300 K": -1, "600 K": -2, "900 K": -3}, "c": {"300 K": 3, "600 K": 7, "900 K": 13}}, "undoped_conductivity_over_relaxation_time_1e18_per_ohm_m_s": {"300 K": 380, "600 K": 380, "900 K": 380}, "undoped_conductivity_over_relaxation_time_by_axis_1e18_per_ohm_m_s": {"a": {"300 K": 420, "600 K": 420, "900 K": 420}, "c": {"300 K": 300, "600 K": 300, "900 K": 300}}, "undoped_carriers_of_each_sign_per_cm3": {"300 K": 5e+21, "600 K": 5.1e+21, "900 K": 5.1e+21}, "fermi_level_above_the_conduction_band_bottom_eV": {"300 K": [1.19, 1.19, 1.19, 1.25], "600 K": [1.19, 1.19, 1.19, 1.25], "900 K": [1.19, 1.19, 1.2, 1.25]}, "conductivity_mass_in_electron_masses": {"300 K": [0.79, 0.79, 0.79, 0.81], "600 K": [0.79, 0.79, 0.79, 0.82], "900 K": [0.8, 0.8, 0.8, 0.83]}, "seebeck_mass_in_electron_masses": {"300 K": [0.61, 0.61, 0.61, 0.63], "600 K": [0.62, 0.62, 0.62, 0.6], "900 K": [0.63, 0.63, 0.62, 0.59]}, "highest_power_factor_over_relaxation_time_1e10_W_per_m_K2_s": {"300 K": 0.0019}, "doping_at_that_power_factor_per_cm3": {"300 K": 1e+17}, "seebeck_coefficient_at_that_power_factor_microvolt_per_K": {"300 K": 0}, "overlap_of_these_bands_eV": 2.21}, "structure": {"cell": {"a": 3.766, "c": 13.452}, "sites": [["Hf", "4e", 0, 0, 0.1692], ["Cu", "4c", 0, 0.5, 0], ["Ge", "4e", 0, 0, 0.3728]], "relaxed_in": "r²SCAN", "starting_structure": "a calculated one from the Materials Project"}, "ground_state": {"method": "r²SCAN", "program": "dft", "energy_above_hull_meV_per_atom": 0, "magnetic_order": "none"}, "notes_on_the_results": {"notes": ["The undoped crystal's own electrons and holes change the coefficient by 10 μV/K or more up to 10²¹ per cm³ at 300 K, up to 10²¹ at 600 K and up to 10²¹ at 900 K, and the second set's often at heavier doping and lower temperature too. Those values, of which some even have their sign reversed, hang on the overlap, and on giving electrons and holes the same relaxation time. HSE06 gives these bands no gap.", "The bands have an overlap of 2.21 eV, against an overlap of 2.33 eV without spin–orbit coupling. A narrow gap or an overlap can change much with the method, and these results with it.", "Within 0.3 eV of their bottom, the conduction bands have minima at the zone-boundary point k = (0.5, 0.5, 0.5) (one valley). Here k is in the reciprocal axes of the conventional cell. Valleys with a barrier of under 15 meV between them count as one.", "BoltzTraP2 interpolated the bands from 801 k-points that symmetry leaves distinct, and misses further points in and around the overlap by about 6 meV.", "If the real crystal has a gap, even HSE06 may leave it too narrow or closed, since the structure was relaxed without one, which can move the bonds that set it.", "The undoped values hang on the overlap, and the coefficient above all on the assumption that electrons and holes have the same relaxation time. At 900 K the two sets disagree even in its sign, so the bands alone don't settle it.", "The highest power factor is sought among the dopings of 10¹⁷ to 10²¹ per cm³ that give the coefficient the carriers' own sign, and leave the Fermi level within 0.5 eV of the overlap. At 300 K it is still rising at one of those limits. At 600 and 900 K there is no such doping. At 300 K its coefficient is under 100 μV/K in size, so the carriers' own conduction of heat would leave a poor thermoelectric."]}, "run_times": {"this_property": ["r²SCAN+SOC single point with band energies, 4 runs (6 atoms, 512 k-points): from 15 s (bands at 48 k-points) to 36 s (bands at 263 k-points) on 16 vCPUs (AMD EPYC), summing to 1.9 min.", "BoltzTraP2, band interpolation and Boltzmann transport (6 atoms, 12 bands, 801 irreducible k-points): 32 s on 4 vCPUs (AMD EPYC).", "BoltzTraP2, band interpolation and search for valleys (6 atoms, 12 bands, 801 irreducible k-points): 24 s on 4 vCPUs (AMD EPYC).", "Together these used 35 vCPU-minutes."]}}